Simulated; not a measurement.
{"formula": "InGaSe3", "space_group": "C2/m", "property": "refractive index and optical absorption", "method": {"name": "r²SCAN+rVV10 by independent particles, moved to HSE06's gap, without excitons, local fields, phonons or spin–orbit coupling", "program": "dft", "known_error": "In our tests on 54 crystals with direct gaps over 1.2 eV, it missed the refractive index measured below the gap by 3% on average, while Abbe numbers were about a quarter too high, and absorption near the edge was often only half the measured."}, "notes": ["Local fields would lower the index and the absorption most for light polarised perpendicular to its layers. In our tests on four layered semiconductors, that index less the one within the layers was 0.2 to 0.6 too high, so a large birefringence may be half the real one, and a small one many times too small or of the wrong sign.", "The onsets share the error of HSE06's gap. In our tests on 150 semiconductors to which it gave 1 to 4 eV, HSE06 missed the measured gap by 0.3 eV on average, and was up to about 1 eV too narrow in ionic ones."], "caution": "Some of these results are doubtful; see the notes after them.", "values": {"refractive_index_at_long_wavelengths": 2.8, "electronic_permittivity": 7.83, "refractive_index_at_589_nm": 3.29, "refractive_index_at_589_nm_by_polarisation": {"at 4° from a": 3.02, "along b": 3.23, "nearly perpendicular to the ab plane": 3.59}, "birefringence_at_long_wavelengths": 0.226, "birefringence_at_589_nm": 0.569, "abbe_number": null, "onset_of_direct_absorption_at_1_per_μm_eV": 1.6, "onset_above_band_gap_eV": 0.18, "onset_of_direct_absorption_at_10_per_μm_eV": 2.38, "direct_absorption_at_589_nm_per_μm": 2.5, "efficiency_of_an_ideal_solar_cell_0.5_μm_thick_by_direct_absorption_percent": 25.8}, "structure": {"cell": {"a": 13.216, "b": 3.848, "c": 10.424, "beta": 94.82}, "sites": [["In", "4i", 0.1564, 0, 0.3845], ["Ga", "4i", 0.4219, 0, 0.1975], ["Se", "4i", 0.1457, 0, 0.9085], ["Se", "4i", 0.3595, 0, 0.424], ["Se", "4i", 0.3936, 0, 0.7819]], "relaxed_in": "r²SCAN+rVV10", "starting_structure": "a calculated one from the Alexandria database"}, "ground_state": {"method": "r²SCAN+rVV10", "program": "dft", "energy_above_hull_meV_per_atom": 81, "magnetic_order": "none"}, "notes_on_the_results": {"notes": ["Every transition is moved up by 0.44 eV, which makes the least direct gap 1.45 eV, as in HSE06. The band gap in HSE06 is 1.42 eV, and without phonons nothing is absorbed between the two.", "The transition across r²SCAN+rVV10's least direct gap, at Γ, is allowed: its Kane energy 2|p|²/m is 2.19 eV, as a mean over polarisations.", "Some polarisation reaches 1 per μm at 1.47 eV, and at 2.19 eV all of them do, a spread of 0.73 eV. The first polarisation lies at 32° from a and the last along b, 90° apart.", "Up to 8 eV, the mean ε₂, smoothed by 0.1 eV, has peaks of 4.9 at 2.8 eV, 8.5 at 3.9 eV and 10 at 5.7 eV.", "Light of 589 nm lies above the direct gap, so the index there is the real part of a complex one, which we haven't tested and which can change fast with the wavelength. The mean index rises by 0.1119 from 656 to 486 nm, for an Abbe number of 20.5, which doesn't count, since the crystal absorbs at or near those wavelengths.", "Sunlight (AM1.5G) offers 31.9 mA/cm² above the band gap of 1.42 eV, of which a film 500 nm thick on a mirror, with no reflection at its front, absorbs 25.0. With only the radiative loss of a perfect absorber with that gap, a film's efficiency would be 25.8%.", "The remaining notes are on the crystal's structure and ground state.", "The crystal lies 81 meV per atom above another structure of this formula, one from the Materials Project in space group P6_1.", "At its size, the gap in r²SCAN+rVV10 is typically 20 to 40% too narrow, by our tests, and can be under half the real one."]}, "run_times": {"this_property": ["HSE06 single point with band energies (10 atoms, 60 k-points, bands at 3 k-points): 28 s on 16 vCPUs (Intel Xeon).", "r²SCAN+rVV10 single point with independent-particle optics (10 atoms, 144 k-points, 122 bands, k·p interpolation between the k-points): 92 s on 4 vCPUs (Intel Xeon).", "r²SCAN+rVV10 single point with independent-particle optics (10 atoms, 144 k-points, 1 k-point for the optics, 16 empty bands): 27 s on 16 vCPUs (Intel Xeon).", "Together these used 21 vCPU-minutes."]}}